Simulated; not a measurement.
{"formula": "MnPdCu2", "space_group": "Pmmn", "property": "magnetocrystalline anisotropy and orbital moments", "method": {"name": "r²SCAN with spin–orbit coupling, in the projected form, by second variation, summed by tetrahedra", "program": "dft", "known_error": "On 20 ferromagnetic metals in our tests, given their measured structures and orders, it had the measured easy direction for 16 and the anisotropy constant within a factor of two for 10, but another order can reverse its sign. r²SCAN has no unique form for spins that can tilt. On 60 random magnets with small cells, in the DFT code but with smearing, older PAW data and coarser k-meshes, the spin–orbit part in its multicollinear form, which we trust less, differed from the projected form's by a median of 21%, and had the other sign for 6. In the projected form, second variation came within 10% of self-consistent runs for 56 of the 58 of those that had both."}, "notes": ["The anisotropy field is 2K/M, the magnetic hardness is √(K/μ₀M²), and the bound on the energy product is for a coercivity as large as that field.", "The anisotropy is for 0 K, and includes the dipolar energy. We haven't tested the orbital moments against measurements.", "The remaining notes are on the crystal's structure and ground state.", "r²SCAN can give a metal moments that are too large, or that the real one lacks, and can choose the wrong order."], "structure": {"origin_choice": 2, "cell": {"a": 4.335, "b": 5.276, "c": 4.624}, "sites": [["Mn", "2a", 0.25, 0.25, 0.1649], ["Pd", "2b", 0.25, 0.75, 0.1693], ["Cu", "4e", 0.25, 0.5001, 0.6592]], "relaxed_in": "r²SCAN", "starting_structure": "a calculated one from the Open Quantum Materials Database"}, "values": {"anisotropy_constant_MJ_per_m3": 0.077, "anisotropy_energy_meV_per_magnetic_atom": 0.025, "easy_axis": "b", "hard_axis": "c", "direction_is_clear_of_the_k_point_error": true, "anisotropy_field_T": 0.2, "magnetic_hardness_parameter": 0.32, "bound_on_the_energy_product_kJ_per_m3": 122, "spin_magnetisation_T": 0.97, "orbital_moments_μB": {"spins along b": {"Mn": 0.013, "Pd": 0.014, "Cu": 0.005}, "spins along a": {"Mn": 0.011, "Pd": 0.014, "Cu": 0.006}}}, "ground_state": {"method": "r²SCAN", "program": "dft", "energy_above_hull_meV_per_atom": 79, "magnetic_order": "ferromagnetic"}, "notes_on_the_results": {"notes": ["Spin–orbit coupling is added to the collinear state by second variation. In r²SCAN the spin moments within atomic spheres are Mn 4.03, Pd 0.17, Cu 0.07 μB.", "The easiest direction is b. Spins along a cost 0.0253 meV per magnetic atom more, and along c, the hardest, 0.0293. The barrier between the first two is K = 0.077 MJ/m³, to within about 0.026 from the k-points and how they are summed.", "In meV per magnetic atom, the energy along a less that along b is made of +0.0200 from spin–orbit coupling in second variation with smearing, −0.0008 from removing the smearing and +0.0060 from the dipolar fields between the atoms (without a sample's shape). Half the change in each element's spin–orbit energy is Mn −0.0113, Pd −0.0017, Cu +0.0341. That splits what two elements cause together equally between them, and would add up to the first part if second order were exact.", "Orbital moments are means over a site's atoms, projected on orthogonalised (Löwdin) atomic orbitals, in second variation, and positive where parallel to the atom's spin.", "The dipolar part is summed over the spin density of the run without spin–orbit coupling. It leaves out each atom's field on itself, taking an atom to be all the points that lie nearest to it. With touching spheres as the atoms, it would be +0.0066 meV per magnetic atom, in place of +0.0060.", "In its projected form, r²SCAN sees the spin density only along the direction that is being tested, so a tilt of the spins away from that direction has no exchange field.", "The finest k-mesh has 3,456 points. The directions' energies are summed on it by tetrahedra, which have no smearing but converge more slowly with the k-mesh. The density, the spin and orbital moments and the elements' shares have a Gaussian smearing of 0.1 eV. The PAW data and the cutoff, of 528 eV, are the defaults of the DFT code."]}, "run_times": {"this_property": ["r²SCAN single point (8 atoms, 432 k-points, spin-polarised): 57 s on 4 vCPUs (Intel Xeon).", "NumPy and SciPy, dipolar sum over the spin density: 6 s on 4 vCPUs (Intel Xeon).", "r²SCAN single point with force-theorem magnetic anisotropy, continued from the converged state (8 atoms, 432 k-points, 3,456-point k-mesh for the non-self-consistent bands, spin-polarised): 8.2 min on 4 vCPUs (Intel Xeon).", "Together these used 37 vCPU-minutes."]}}